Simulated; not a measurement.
{"formula": "RbGa3P6O20", "space_group": "C222_1", "property": "orbital make-up of the electronic states", "method": {"name": "r²SCAN, with Löwdin's projections of the states", "program": "our DFT code", "known_error": "In our tests on 61 crystals, our DFT code and VASP agreed within 0.05 eV on a centre and 1 point on a share nine times in ten, but another choice of orbitals often changes a share by 10 to 60% of itself, and typically moves a centre by 0.1 eV, or by 0.3 for an early metal's d and 0.7 for a metal's p."}, "notes": ["Our DFT code projects the states on free atoms' orbitals, made orthogonal by Löwdin's method, and our own script averages over energy, so counts and shares are approximate.", "A shell's centre is the mean energy of the middle 80% of its filled states, over all its element's atoms, and its marks are the means around their 10% and 90% points. Its count includes its share of the bonds, so a formally empty shell has one too.", "What a shell has below the lowest energy that is counted, as in the 2s bands of N, O and F, is left out, so its count can be short.", "Energies are from the valence-band top, and states are counted down to −12 eV, or −17 for Rb 4p and Ga 4s. A shell may have gaps between its marks, so its centre is a mean and needn't be a level. Weight in a distant band can pull a mark far out, and the centre too.", "The shares of the highest filled and the lowest empty state are means over any states that are degenerate with them. Those within 0.3 eV can differ, since a flatter band nearby can outweigh that state.", "These states are calculated without spin–orbit coupling, which would split Rb 4p.", "The remaining notes are on the crystal's structure and ground state.", "The gap in r²SCAN is typically 20 to 30% too narrow, by our tests."], "caution": "Some of these results are doubtful; see the notes after them.", "values": {"filled_shells": {"Rb 4p": {"electrons_per_atom": 6.0, "centre_eV": -7.89, "lower_mark_eV": -8.0, "upper_mark_eV": -7.7}, "Ga 4s": {"electrons_per_atom": 0.5, "centre_eV": -7.6, "lower_mark_eV": -9.3, "upper_mark_eV": -4.1}, "Ga 4p": {"electrons_per_atom": 0.8, "centre_eV": -5.09, "lower_mark_eV": -7.4, "upper_mark_eV": -2.1}, "P 3p": {"electrons_per_atom": 1.1, "centre_eV": -5.32, "lower_mark_eV": -8.9, "upper_mark_eV": -2.1}, "O 2p": {"electrons_per_atom": 5.0, "centre_eV": -2.76, "lower_mark_eV": -7.0, "upper_mark_eV": -0.5}}, "shares_within_0.3_eV_of_the_valence_band_top_percent": {"O 2p": 97, "P 3p": 1, "the rest": 2}, "shares_within_0.3_eV_of_the_conduction_band_bottom_percent": {"Ga 4s": 32, "O 2p": 7, "Ga 4p": 2, "P 3p": 1, "the rest": 58}, "shares_of_the_highest_filled_state_percent": {"O 2p": 98, "the rest": 1}, "shares_of_the_lowest_empty_state_percent": {"Ga 4s": 30, "O 2p": 6, "Ga 4p": 1, "the rest": 63}}, "structure": {"cell": {"a": 10.017, "b": 13.104, "c": 12.081}, "sites": [["Rb", "4a", 0.0282, 0, 0], ["Ga", "4a", 0.6363, 0, 0], ["Ga", "4b", 0, 0.2554, 0.25], ["Ga", "4b", 0, 0.7948, 0.25], ["P", "8c", 0.055, 0.2949, 0.512], ["P", "8c", 0.2305, 0.3632, 0.6832], ["P", "8c", 0.2385, 0.4358, 0.2234], ["O", "8c", 0.0152, 0.2085, 0.5882], ["O", "8c", 0.0351, 0.3878, 0.9776], ["O", "8c", 0.0802, 0.2585, 0.3965], ["O", "8c", 0.1215, 0.1451, 0.1993], ["O", "8c", 0.1296, 0.3592, 0.2081], ["O", "8c", 0.1299, 0.0984, 0.7688], ["O", "8c", 0.1417, 0.3066, 0.7604], ["O", "8c", 0.1888, 0.4809, 0.6866], ["O", "8c", 0.1993, 0.3356, 0.5574], ["O", "8c", 0.2427, 0.0054, 0.6137]], "relaxed_in": "r²SCAN", "starting_structure": "a measured one from the Crystallography Open Database"}, "ground_state": {"method": "r²SCAN", "program": "our DFT code", "energy_above_hull_meV_per_atom": 0, "magnetic_order": "none"}, "notes_on_the_results": {"notes": ["The highest energy at which Rb 4p holds most of the states is −7.77 eV, with no empty range between that and the next filled states.", "The rest of the states lies in shells that aren't named, such as most elements' outer s, or in no orbital, as between the atoms. At the conduction-band bottom it is so large that the named shells are a poor description. Most metals' empty p shells aren't projected on, so their neighbours' counts and shares take in part of that weight."]}, "run_times": {"this_property": ["Our DFT code, r²SCAN single point with density of states (60 atoms, 48 k-points, 245-point k-mesh for the density of states): 4.1 min on 16 vCPUs (AMD EPYC)."]}}